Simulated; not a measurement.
{"formula": "LiIO3", "space_group": "P6_3", "property": "Raman spectrum", "method": {"name": "harmonic modes at Γ, from force constants, Born charges and Raman tensors by perturbation theory in r²SCAN, with Placzek's formula for a powder's areas at 532 nm and 300 K, off resonance", "program": "The DFT code, with our own scripts for the modes, their symmetries and their areas", "known_error": "In our tests on 40 insulators, half of 110 measured Raman lines were met within 1.4%, and nine in ten within 7%; the line of largest area was the one that is measured strongest in 8 of 10 crystals (whose spectra we took from memory), and no efficiency was set against a measured one."}, "notes": ["Strongest means of largest area. Widths aren't calculated, and a narrow line may stand taller.", "Only a few kinds of bond are examined in naming a mode's motion, so it may also stretch others.", "Stability away from Γ wasn't calculated.", "The values leave out spin–orbit coupling.", "The remaining notes are on the crystal's structure and ground state.", "The gap in r²SCAN is typically 20 to 30% too narrow, by our tests."], "structure": {"cell": {"a": 5.477, "c": 5.142}, "sites": [["Li", "2a", 0, 0, 0], ["I", "2b", "1/3", "2/3", 0.0716], ["O", "6c", 0.0956, 0.7551, 0.2376]], "relaxed_in": "r²SCAN", "starting_structure": "a measured one from the Crystallography Open Database"}, "values": {"lines_allowed_by_symmetry": 13, "strongest_line_cm-1": 790, "strongest_line_percent_of_area": 29, "strongest_line_efficiency_1e-9_per_cm_per_sr": 560, "total_efficiency_1e-9_per_cm_per_sr": 1900, "lines": [{"frequency_cm-1": 96, "symmetry": "E2", "area_percent_of_strongest": 38, "kinetic_energy_and_motion": "I 69%, O 27%; shifts IO₃ groups"}, {"frequency_cm-1": 149, "symmetry": "A", "area_percent_of_strongest": 31, "kinetic_energy_and_motion": "O 99%; turns IO₃ groups"}, {"frequency_cm-1": 175, "symmetry": "E1", "area_percent_of_strongest": 10, "kinetic_energy_and_motion": "O 92%; turns IO₃ groups"}, {"frequency_cm-1": 212, "symmetry": "E2", "area_percent_of_strongest": 1, "kinetic_energy_and_motion": "O 88%; turns IO₃ groups"}, {"frequency_cm-1": 227, "symmetry": "A", "area_percent_of_strongest": 11, "kinetic_energy_and_motion": "Li 82%"}, {"frequency_cm-1": 287, "symmetry": "E2", "area_percent_of_strongest": 1, "kinetic_energy_and_motion": "Li 93%"}, {"frequency_cm-1": 327, "symmetry": "E1", "area_percent_of_strongest": 43, "kinetic_energy_and_motion": "O 86%; bends IO₃ groups"}, {"frequency_cm-1": 344, "symmetry": "E2", "area_percent_of_strongest": 26, "kinetic_energy_and_motion": "O 94%; bends IO₃ groups"}, {"frequency_cm-1": 344, "symmetry": "E1", "area_percent_of_strongest": 10, "kinetic_energy_and_motion": "Li 87%"}, {"frequency_cm-1": 360, "symmetry": "A", "area_percent_of_strongest": 18, "kinetic_energy_and_motion": "O 74%; bends IO₃ groups"}, {"frequency_cm-1": 753, "symmetry": "E2", "area_percent_of_strongest": 10, "kinetic_energy_and_motion": "O 87%; stretches I–O antisymmetrically"}, {"frequency_cm-1": 756, "symmetry": "E1", "area_percent_of_strongest": 42, "kinetic_energy_and_motion": "O 86%; stretches I–O antisymmetrically"}, {"frequency_cm-1": 790, "symmetry": "A", "area_percent_of_strongest": 100, "kinetic_energy_and_motion": "O 94%; stretches I–O symmetrically"}], "optical_modes_by_where_symmetry_allows_them": {"Raman": "5E2", "Raman and infrared": "4A + 4E1", "neither Raman nor infrared": "5B"}, "mean_electronic_permittivity": 3.44}, "measured": ["Measured: electronic permittivity 3.06 (along c, measured optical dielectric tensor).", "Measured: electronic permittivity 3.61 (in the basal plane, measured optical dielectric tensor)."], "ground_state": {"method": "r²SCAN", "program": "dft", "energy_above_hull_meV_per_atom": 0, "magnetic_order": "none"}, "notes_on_the_results": {"notes": ["In the vibration at 790 cm⁻¹, with the largest move of an atom taken as 0.1 Å, the first-order changes of length include +0.11 Å for I–O (1.81 Å long) and −0.09 to −0.04 Å for Li–O (2.07 to 2.14 Å long, and changing most at 2.14).", "Polar modes are given at their transverse frequencies, with only the Raman area that is scattered within about 15 cm⁻¹ of those. Their longitudinal and oblique waves scatter at other frequencies, up to 840 cm⁻¹, and are left out of the lines, the total and the shares."]}, "run_times": {"this_property": ["r²SCAN DFPT Γ-point phonons, permittivity and Born charges with their ground state (10 atoms, 5×5×5 k-mesh, further k-points of its own for the field's response): 15 s on 16 vCPUs (AMD EPYC).", "r²SCAN DFPT Raman tensors and χ⁽²⁾ with their ground state (10 atoms, 3×3×3 k-mesh, 4×4×4 k-mesh for the density and further k-points of its own for the field's response): 22 s on 16 vCPUs (AMD EPYC).", "Together these used 9.9 vCPU-minutes."]}}